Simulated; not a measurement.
{"formula": "Co5Ni2", "space_group": "C2/m", "property": "relaxed structure and formation energy", "method": {"name": "r²SCAN", "program": "dft", "known_error": "On magnetic metals in our tests, it missed measured formation enthalpies by 0.08 eV per atom and volumes by 2% on average. Its competing phases and elements may have used one too. Put on one zero, their energies agreed within 0.13 meV per atom in nine of ten, but about one magnetic run in fifty ended in another state."}, "notes": ["A learned potential took the relaxation's first steps, and DFT finished it. No distortion of lower symmetry was looked for, except any that an order of spins or orbitals brings, so the crystal may be unstable against one.", "The hull is built from a list of measured and predicted phases of these elements, in the same method. Most of those were relaxed by a learned potential and then loosely by DFT, which in a few left the potential's cell as it was.", "In our tests the cohesive energies of 22 transition metals missed by 0.4 eV per atom on average, and a compound carries its elements' errors in proportion.", "The states at the Fermi level are averaged over about 0.1 eV.", "A label such as Co1 counts that element's sites, in the structure's order.", "The formation energy is relative to ferromagnetic fcc Co (lower in r²SCAN than its usual form) and ferromagnetic fcc Ni.", "Our list of phases has no other structure of this formula, so none was compared.", "r²SCAN puts the magnetic metals Cr, Fe and Co too low in energy beside many of their compounds, so one that has been made can seem unstable, most of all where that element is among its competing phases. In our tests, the formation energies of CoSb, Co₂P, Zr₂Co, HfCo₂, FeGe, FeSi and Cr₃Si lay about 0.1 to 0.2 eV per atom above measured ones, but those of Pt's alloys with Cr or Fe (CrPt₃, FePt, FePt₃ and Fe₃Pt) lay about as far below.", "r²SCAN can give a metal moments that are too large, or that the real one lacks, and can choose the wrong order."], "values": {"formation_energy_eV_per_atom": 0.002, "energy_above_hull_meV_per_atom": 24, "cohesive_energy_eV_per_atom": 4.7, "band_gap_eV": 0.0, "states_at_fermi_level_per_eV_per_atom": 0.79, "unenhanced_sommerfeld_coefficient_mJ_per_K2_per_mol_of_atoms": 1.87, "density_g_per_cm3": 9.17, "volume_Å3_per_atom": 10.66, "magnetic_order": "ferromagnetic", "kind_of_order_is_decided_in_this_method": true, "net_moment_μB_per_formula_unit": 10.54, "dimensions_of_bonding": 3, "is_polar": false, "nearest_neighbours_Å": {"Ni–Ni": 2.43, "Co–Co": 2.45}, "neighbours": {"Co1": "8 Co (2 at 2.45 and 6 at 2.47 Å) and 4 Ni at 2.49 Å [cuboctahedron]", "Co2": "7 Co (2 at 2.45, 3 at 2.47 and 2 at 2.48 Å) and 5 Ni (1 at 2.45, 2 at 2.47 and 2 at 2.48 Å) [cuboctahedron]", "Co3": "8 Co at 2.45 to 2.49 Å and 4 Ni (2 at 2.46 and 2 at 2.48 Å) [cuboctahedron]", "Ni": "1 Ni at 2.43 Å and 11 Co at 2.45 to 2.49 Å [cuboctahedron]"}, "lowest_mixture_of_other_formulas": [{"formula": "Co3Ni", "space_group": "P6_3/mmc", "share_of_atoms": 0.857, "formation_energy_eV_per_atom": -0.021, "structure_is_from": "the Materials Project"}, {"formula": "CoNi", "space_group": "Pmma", "share_of_atoms": 0.143, "formation_energy_eV_per_atom": -0.024, "structure_is_from": "our own calculations"}], "energy_above_that_mixture_meV_per_atom": 24}, "structure": {"cell": {"a": 7.764, "b": 3.535, "c": 5.5, "beta": 98.59}, "sites": [["Co", "2a", 0, 0, 0], ["Co", "4i", 0.1433, 0, 0.4281], ["Co", "4i", 0.2862, 0, 0.8569], ["Ni", "4i", 0.4287, 0, 0.2873]], "relaxed_in": "r²SCAN", "before_relaxation": {"source": "a calculated one from the Alexandria database", "space_group": "C2/m", "cell": {"a": 7.835, "b": 3.539, "c": 5.557, "beta": 98.42}, "sites": [["Co", "2a", 0, 0, 0], ["Co", "4i", 0.1438, 0, 0.4284], ["Co", "4i", 0.2862, 0, 0.8553], ["Ni", "4i", 0.4282, 0, 0.2842]]}}, "notes_on_the_results": {"notes": ["The relaxed crystal is itself among the listed phases, one from Alexandria."]}, "run_times": {"relaxation_and_ground_state": ["The learned potential PET-OMat, first guess at the structure, which DFT may not use (7 atoms): 9 s on 4 vCPUs (Intel Xeon).", "r²SCAN single point, 17 runs: from 6 s (7 atoms, 480 k-points, light settings) to 74 s (14 atoms, 588 k-points, spin-polarised) on 4 vCPUs, summing to 9.8 min.", "r²SCAN single point, 3 runs (spin-polarised, light settings): from 3 s (7 atoms, 480 k-points) to 4 s (14 atoms, 240 k-points) on one H100 GPU, summing to 10 s.", "r²SCAN single point, 16 runs (spin-polarised): from 7 s to 42 s (both of those: 14 atoms, 240 k-points, light settings) on 16 vCPUs, summing to 4.5 min.", "r²SCAN relaxation, 3 runs (spin-polarised): from 13 s (7 atoms, 576 k-points, 5 steps) to 57 s (28 atoms, 126 k-points, 8 steps) on 16 vCPUs (AMD EPYC), summing to 88 s.", "r²SCAN relaxation (14 atoms, 288 k-points, spin-polarised, 10 steps): 6 s on one H100 GPU.", "r²SCAN relaxation (14 atoms, 288 k-points, spin-polarised, 10 steps): 1.7 min on 4 vCPUs (Intel Xeon 6975P-C).", "r²SCAN single point, with its SCF unconverged, 3 runs (7 atoms, 480 k-points, spin-polarised, light settings): 2.3 to 3.3 min each on 4 vCPUs, summing to 8.6 min.", "r²SCAN single point, 5 runs (spin-polarised, light settings): from 14 s (7 atoms, 480 k-points) to 5.0 min (14 atoms, 240 k-points) on 16 vCPUs, summing to 8.4 min.", "r²SCAN single point, 3 runs (spin-polarised, light settings): from 37 s (7 atoms, 480 k-points) to 78 s (14 atoms, 240 k-points) on one H100 GPU, summing to 2.7 min.", "r²SCAN single point (14 atoms, 240 k-points, spin-polarised, light settings): 3.1 min on 4 vCPUs (AMD EPYC 9R45).", "r²SCAN relaxation (14 atoms, 288 k-points, spin-polarised, 9 steps): 20 min on 4 vCPUs (AMD EPYC 9R45).", "r²SCAN single point with band energies, 2 runs (7 atoms, 1,350 k-points, bands at 399 k-points, spin-polarised): 20 to 31 s each on 16 vCPUs (AMD EPYC).", "Together these used 6.9 vCPU-hours and 3.0 min of an H100."]}}